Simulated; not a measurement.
{"formula": "Sr2In3Sn2", "space_group": "C2/m", "property": "Bader charges", "method": {"name": "r²SCAN, with Bader's analysis of the density", "program": "our DFT code", "known_error": "In our tests on over 100 crystals, our DFT code's and VASP's mean charges of an element differed by 0.01 e in the median, and by about 0.3 e at most, in perchlorates, where our DFT code's match a calculation with all the electrons."}, "notes": ["Sites are numbered by element in the order of the structure's list, and are given only where an element's atoms differ by 0.05 e or more.", "A Bader charge is not an oxidation state: in a salt it's usually smaller, and in an alloy it also counts how the atoms share the space.", "Our own script averages the atoms' charges, and gives any maximum of the density on a bond between two like atoms of a non-metal or metalloid to those atoms.", "Electrons between the atoms, as in an electride, count as an atom's unless the density has a maximum there.", "The values leave out spin–orbit coupling.", "The remaining notes are on the crystal's structure and ground state.", "r²SCAN puts grey tin, the reference for Sn, about 0.1 eV per atom too far below white tin, the metal (against the real difference in Mehl et al., arXiv:2010.07168). So a metal's formation energy can be about 0.1 eV too high for each Sn atom, as our fit to measured intermetallics also finds, with a wide scatter. That changes its energy above the hull only where elemental Sn is a competing phase."], "structure": {"cell": {"a": 11.763, "b": 4.684, "c": 7.838, "beta": 99.94}, "sites": [["Sr", "4i", 0.3831, 0, 0.6851], ["In", "2a", 0, 0, 0], ["In", "4i", 0.3069, 0, 0.1251], ["Sn", "4i", 0.098, 0, 0.6371]], "relaxed_in": "r²SCAN", "starting_structure": "a calculated one from the Alexandria database"}, "values": {"mean_charges_e": {"Sr": 1.34, "In": -0.27, "Sn": -0.94}, "charges_of_unlike_sites_e": {"In1": -0.36, "In2": -0.22}, "mean_basin_volumes_Å3": {"Sr": 21.1, "In": 31.7, "Sn": 37.7}}, "ground_state": {"method": "r²SCAN", "program": "our DFT code", "energy_above_hull_meV_per_atom": 97, "magnetic_order": "none"}, "notes_on_the_results": {"notes": ["The remaining notes are on the crystal's structure and ground state.", "Another structure of this formula, one from Alexandria in space group C2/m too but with its atoms arranged differently, lies 54 meV per atom below the crystal."]}, "run_times": {"this_property": ["Our DFT code, r²SCAN single point with Bader charges (7 atoms, 480 k-points): 8 s on 16 vCPUs (AMD EPYC)."]}}